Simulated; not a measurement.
{"formula": "ScFeRu", "space_group": "Imma", "property": "electric field gradients and quadrupole couplings", "method": {"name": "r²SCAN", "program": "dft", "known_error": "In our tests on 74 crystals, none a known magnet or with a U, 83 quadrupole couplings lay typically 10% from the measured ones, but small ones can be far off, and in four salts with nearly degenerate d orbitals Fe's Mössbauer splittings were mostly 1.6 to 3 times too large."}, "notes": ["The gradients are for atoms at rest. Vzz is the tensor's principal value of largest size. A coupling is the size of eQVzz/h, for the isotope's tabulated quadrupole moment Q (Stone, IAEA, INDC(NDS)-0833, 2021).", "The gradients are those of the magnetic state, whose order, uneven filling of the orbitals or slight distortion can give a site a gradient or an asymmetry that the structure's symmetry forbids. Where it makes a site's atoms differ, the largest is given. An NQR line leaves out the hyperfine field of that order, which would split it.", "The remaining notes are on the crystal's structure and ground state.", "r²SCAN puts the magnetic metals Cr, Fe and Co too low in energy beside many of their compounds, so one that has been made can seem unstable, most of all where that element is among its competing phases.", "r²SCAN can give a metal moments that are too large, or that the real one lacks, and can choose the wrong order."], "caution": "Some of these results are doubtful; see the notes after them.", "values": {"sites": {"Sc": {"Vzz_1e21_V_per_m2": 0.22, "asymmetry": 0.83, "Vzz_axis": "along b", "isotope": "45Sc", "quadrupole_coupling_size_MHz": 1.16, "highest_NQR_line_MHz": 0.23}, "Fe": {"Vzz_1e21_V_per_m2": -4.53, "asymmetry": 0.07}, "Ru": {"Vzz_1e21_V_per_m2": -5.45, "asymmetry": 0.27, "isotope": "101Ru", "quadrupole_coupling_size_MHz": 60.6, "highest_NQR_line_MHz": 17.9}}}, "structure": {"cell": {"a": 5.026, "b": 5.199, "c": 7.145}, "sites": [["Sc", "4e", 0, 0.25, 0.6263], ["Fe", "4c", 0.25, 0.25, 0.25], ["Ru", "4a", 0, 0, 0]], "relaxed_in": "r²SCAN", "starting_structure": "a calculated one from the Alexandria database"}, "ground_state": {"method": "r²SCAN", "program": "dft", "energy_above_hull_meV_per_atom": 34, "magnetic_order": "ferromagnetic"}, "notes_on_the_results": {"notes": ["At Fe and Ru, a coarser mesh of k-points may change the gradient by up to a quarter, or by 0.04 × 10²¹ V/m² where it is small.", "Where the asymmetry is near 1, Vzz's sign and axis say little."]}, "run_times": {"this_property": ["r²SCAN single point with electric field gradients, 2 runs (6 atoms, spin-polarised): 38 s (1,944 k-points) and 75 s (16×16×16 k-mesh) on 16 vCPUs (AMD EPYC)."]}}